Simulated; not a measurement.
{"formula": "Li4InAsO6", "space_group": "C2", "property": "point defect", "of": {"defect": "Sn on In's site"}, "method": {"name": "HSE06 supercell at one k-point, with the atoms held where r²SCAN left them after a search in PBEsol, and corrected for its size", "program": "VASP 6.6.1, with our DFT code for the band gap and the permittivities, and pydefect 0.10.1 for the correction"}, "notes": ["Charges from +1 to −1 were calculated, in a supercell of 96 atoms whose images lie 10.2 Å apart. There, at one mean-value k-point, away from Γ, VASP relaxed ten defect structures with PBEsol, and then, with r²SCAN, the best at each charge that the defect held. A relaxation stops, often at its first step in the second functional, once it is predicted to gain under 4 meV more in the first or 8 meV in the second, and that gain is counted. One that runs out of steps may have up to 50 meV left. The size correction (after Kumagai and Oba) uses a static permittivity of 12.1 to 18.3 by axis.", "Only the nearest neighbours are listed, so longer bonds may be left out.", "The remaining notes are on the crystal's structure and ground state.", "The gap in r²SCAN is typically 20 to 30% too narrow, by our tests."], "caution": "Some of these results are doubtful; see the notes after them.", "values": {"host_band_gap_eV": 4.89, "stable_charges": null, "transition_levels": [{"charges": "+1/-1", "above_valence_band_eV": null, "below_conduction_band_eV": null}]}, "structure": {"cell": {"a": 5.172, "b": 9.079, "c": 5.083, "beta": 109.05}, "sites": [["Li", "2a", 0, 0, 0], ["Li", "2a", 0, 0.2927, 0], ["Li", "2a", 0, 0.6666, 0], ["Li", "2b", 0, 0.819, 0.5], ["In", "2b", 0, 0.4836, 0.5], ["As", "2b", 0, 0.152, 0.5], ["O", "4c", 0.218, 0.0094, 0.729], ["O", "4c", 0.2222, 0.1524, 0.2791], ["O", "4c", 0.2166, 0.2977, 0.7289]], "relaxed_in": "r²SCAN", "starting_structure": "a calculated one from the Open Quantum Materials Database"}, "ground_state": {"method": "r²SCAN", "program": "our DFT code", "energy_above_hull_meV_per_atom": 89, "magnetic_order": "none"}, "notes_on_the_results": {"notes": ["VASP then ran HSE06 on three of the defect's structures and on the perfect cell, with the atoms held. Those are the states that were stable in r²SCAN or might become so, and the hybrid hasn't tested any other charge. The valence-band top is the perfect cell's highest level, moved by r²SCAN's step from its k-point to the true top, and the gap of 4.9 eV is HSE06's by our DFT code.", "As the Fermi level rises through the gap, the defect's charge seems to go from +1 to −1. (+1/−1) isn't settled: at a charge of 0, the study in r²SCAN, with self-interaction taken out, traps its electron, and the hybrid binds it less than that study does, and by under 0.6 eV if at all, on a structure from that study. Whatever that state's energy, the charges +1 and −1 cross 4.02 eV above the valence-band top and 0.87 eV below the conduction-band bottom, so the donor level is at least that deep. The charge of −1 may not be stable at all, since the state at a charge of 0 may lie lower.", "Counting from the valence-band top, the study from r²SCAN's energies, in the same gap, has (+1/0) at 3.67 eV; (0/−1) unsettled at 4.26 eV. That study's energy at a charge of 0 isn't plain r²SCAN's, whose self-interaction tends to spread a carrier. The trapped electron's energy is taken from its orbital, as calculated in the same structure without that carrier. Not all of that study's levels are settled.", "At a charge of +1, it has 6 O at 2.08 Å, where In had 6 O at 2.15 Å. At a charge of −1, it has 6 O at 2.00 to 2.14 Å, where In had 6 O at 2.15 Å.", "With self-interaction taken out, the study in r²SCAN traps an electron 1.22 eV from the conduction-band bottom, at a charge of 0. Methods can differ by half an eV or more on such a carrier, even on one structure.", "These further numbers aren't settled. A state at a charge of 0 isn't counted, since a carrier is bound less than in r²SCAN with its self-interaction taken out. If it is counted, then by HSE06's own states, at +1, 0 and −1, the metastable (+1/0) lies 0.34 eV below the conduction-band bottom.", "HSE06 often makes so wide a gap too narrow, by a few tenths of an eV or, in the widest, by over 2 eV, so levels may lie further from one edge or both than is given, and one just inside the true gap may be missed."], "on_the_method": {"known_error": "Twenty donors' levels were 0.13 eV from measured ones on average, but the eight deeper than 0.1 eV were 0.3 off and the worst 1.2."}}, "run_times": {"this_property": ["Our DFT code, r²SCAN single point (12 atoms, 100 k-points): 17 s on 4 vCPUs (Intel Xeon).", "Our DFT code, HSE06 single point with band energies (12 atoms, 48 k-points, bands at 1 k-point): 2.2 min on 16 vCPUs (Intel Xeon).", "Our DFT code, r²SCAN single point with band energies (12 atoms, 192 k-points, bands at 4 k-points): 28 s on 4 vCPUs (Intel Xeon).", "Our DFT code, r²SCAN DFPT Γ-point phonons, permittivity and Born charges with their ground state (12 atoms, 100 k-points, further k-points of its own for the field's response): 37 s on 16 vCPUs (Intel Xeon).", "pydefect, finite-size charge corrections, 15 runs: 1 to 4 s each on 4 vCPUs (AMD EPYC), summing to 32 s.", "Its runs, timed or not, include those on the perfect crystal, and the semilocal search for the defect's structures."]}}